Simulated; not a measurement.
{"formula": "Sr6SeS5", "space_group": "C2/m", "property": "point defect", "of": {"defect": "Sr vacancy", "site": ["Sr", "8j", 0.2464, 0.3306, 0.7477]}, "method": {"name": "r²SCAN+rVV10 supercell at one k-point, searched from several starting structures in PBEsol, corrected for its size, and set against HSE06's band edges", "program": "VASP 6.6.1, with our DFT code for the band edges and the permittivity, and pydefect 0.10.1 for the correction", "known_error": "This sort of defect wasn't checked systematically, but donors' levels deeper than 0.1 eV were 0.4 eV from measured ones on average, and anion vacancies' 0.6 eV, and localised holes were up to 0.8 eV too deep; formation energies were 0.5 eV off for Schottky and Frenkel pairs, nearly all in halides, and a like calculation of neutral oxygen vacancies was 0.8 eV off."}, "notes": ["At a charge of 0 or above, the vacancy's holes can bond the anions around it in many ways. So further starting structures brought those anions together, or moved one towards the empty site. The most promising new structures, if any, were also relaxed in r²SCAN+rVV10, and count where it finds them clearly lower. A still lower one isn't ruled out.", "The remaining notes are on the crystal's structure and ground state.", "The gap in r²SCAN+rVV10 is typically 20 to 30% too narrow, by our tests."], "caution": "Some of these results are doubtful; see the notes after them.", "structure": {"cell": {"a": 7.416, "b": 12.844, "c": 7.414, "beta": 109.48}, "sites": [["Sr", "4i", 0.2543, 0, 0.7466], ["Sr", "8j", 0.2464, 0.3306, 0.7477], ["Se", "2a", 0, 0, 0], ["S", "2d", 0, 0.5, 0.5], ["S", "4g", 0, 0.3333, 0], ["S", "4h", 0, 0.1659, 0.5]], "relaxed_in": "r²SCAN+rVV10", "starting_structure": "a calculated one from the Alexandria database"}, "values": {"host_band_gap_eV": 3.35, "stable_charges": [2, -1, -2], "transition_levels": [{"charges": "+2/-1", "above_valence_band_eV": null, "below_conduction_band_eV": null}, {"charges": "-1/-2", "above_valence_band_eV": 1.14, "below_conduction_band_eV": 2.21, "kind": "hole localised at the defect"}], "formation_energy_with_fermi_level_at_valence_band_top_eV": {"+4": 1.82, "+3": 1.81, "+2": 1.73, "+1": 2.68, "0": 3.52, "-1": 3.66, "-2": 4.8}, "formation_energy_with_fermi_level_in_mid_gap_eV": 1.44, "growth_for_these_energies": {"favours_the_defect": "most", "chemical_potentials_from_elements_at_0_K_eV": {"Sr": -4.78}, "in_equilibrium_with": ["elemental Se", "solid SrSe from the Materials Project"]}, "opposite_growth": {"chemical_potentials_from_elements_at_0_K_eV": {"Sr": 0.0}, "in_equilibrium_with": ["elemental Sr"], "adds_to_formation_energy_eV": 4.78}, "unpaired_electrons": {"+2": 0, "-1": 1, "-2": 0}, "capture_of_a_carrier": {"charge_before": -1, "captures": "electron", "zero_phonon_line_eV": 2.21, "relaxation_energy_eV": 0.5, "mean_phonon_energy_meV": 23, "huang_rhys_factor": 21.6, "classical_barrier_to_nonradiative_capture_eV": 1.48, "emission_peak_if_radiative_eV": 1.72, "emission_width_at_300_K_eV": 0.39}}, "ground_state": {"method": "r²SCAN+rVV10", "program": "our DFT code", "energy_above_hull_meV_per_atom": 4, "magnetic_order": "none"}, "notes_on_the_results": {"notes": ["Charges from +4 to −2 were calculated, in a supercell of 48 atoms whose images lie 11.3 Å apart. There, at one mean-value k-point, away from Γ, VASP relaxed 68 defect structures with PBEsol, and then, with r²SCAN+rVV10, the best at each charge that the defect held. A relaxation stops, often at its first step in the second functional, once it is predicted to gain under 4 meV more in the first or 8 meV in the second, and that gain is counted. One that runs out of steps may have up to 50 meV left. The size correction (after Kumagai and Oba) uses a static permittivity of 10.3. Of two sites it is on the one that is lowest at a charge of −2, by 0.06 eV in PBEsol. Its other charges were started only there, and on another site its levels may differ.", "Aligned by the mean electrostatic potential, HSE06's valence-band top lies 0.38 eV below r²SCAN+rVV10's, and its conduction-band bottom 0.21 eV above r²SCAN+rVV10's, whose gap is 2.76 eV with the supercell's settings. Unless it is said below, a deep level stays put while those edges move, so its depth changes by that edge's shift.", "The level (+2/−1) isn't settled, since if the localised hole comes out too deep, it comes out too near the valence band. The crossing (+2/−2) doesn't depend on that, and lies 0.77 eV above the valence-band top. At the level (−1/−2) the hole is localised on a single Se (one with 5 Sr neighbours). Its energy is taken from the orbital that it empties, in the distorted cell with that orbital filled, since r²SCAN would spread it out, and moves with the valence-band top from r²SCAN to HSE06.", "At a charge of −2, its 5 nearest S (at first 2.99 to 3.04 Å away) move about 0.15 Å outwards, and its nearest Se (at first 3.07 Å away) moves about 0.05 Å outwards. At a charge of +2, one Se atom nearby moves 2.6 Å, into the empty site, and then has 2 S at 2.30 Å. At a charge of −1 the defect has the localised hole. 75% of its orbital is on one Se. The Se's 5 bonds to Sr, of 3.03 Å, lengthen by between 0.10 and 0.20 Å.", "At a charge of +4 it or the atoms near it can rearrange, but the best such structure that was found misses being stable by 0.09 eV where it comes nearest: one Se atom nearby moves 3.4 Å, into the empty site, and then has 3 S at 2.24 to 2.46 Å.", "These energies put the crystal 4 meV per atom above its competing phases of other formulas, which is within the functional's error, so it is taken as level with them, which narrows the chemical potentials' range or fixes them.", "At a charge of −1 the defect can capture an electron from the conduction-band bottom, which frees 2.21 eV. The atoms then move, by 2.6 amu^½ Å in mass-weighted distance, and give 0.50 eV to phonons, so the emission peaks at 1.72 eV. Of that relaxation, 0.19 eV is the correction for the cell's size, mostly for the ions' polarisation beyond it. The motion and its forces are only those within the cell. By the forces that set off that motion, the phonons' mean energy is 23 meV, and so the Huang–Rhys factor is 22. That makes the band 0.25 eV wide at half its height in the cold, and 0.39 eV at 300 K. The two states' parabolas cross 1.5 eV up, which is the classical barrier to capture without light. Any error in HSE06's gap passes into these energies. Stiff modes rule the phonons' mean energy, so the Huang–Rhys factor is a lower bound. In our tests in GaN, this method's emission peaks were 0.15 to 0.9 eV too low.", "These numbers aren't settled, and are only for information. Counted from the valence-band top, the runs put the level (+2/−1) at 0.64 eV.", "With the Fermi level less than 0.96 eV below the conduction-band bottom its energy is below zero, so it would form until it had pushed the Fermi level back.", "The size correction reaches 2.0 eV, so the energy at a charge of +4 is less sure. Only the nearest neighbours are listed, so longer bonds may be left out. HSE06 often makes so wide a gap too narrow, by a few tenths of an eV or, in the widest, by over 2 eV, so levels may lie further from one edge or both than is given, and one just inside the true gap may be missed. The edges' error also passes into the formation energies of charged states, and of those with a shallow or localised carrier."]}, "run_times": {"this_property": ["Our DFT code, r²SCAN single point, 2 runs (12 atoms): 9 s (3×3×3 k-mesh) and 21 s (5×5×5 k-mesh) on 4 vCPUs (AMD EPYC).", "Our DFT code, r²SCAN single point with band energies (12 atoms, 3×3×3 k-mesh, bands at 77 k-points): 9 s on 16 vCPUs (AMD EPYC).", "Our DFT code, r²SCAN single point with band energies, 2 runs (12 atoms, 3×3×3 k-mesh): 11 s (bands at 17 k-points) and 13 s (bands at 18 k-points) on 4 vCPUs (AMD EPYC).", "Our DFT code, HSE06 single point with band energies, 2 runs (12 atoms, 3×3×3 k-mesh): 45 s (bands at 3 k-points) and 54 s (bands at 1 k-point) on 16 vCPUs (AMD EPYC).", "Our DFT code, r²SCAN single point with band energies (12 atoms, 4×4×4 k-mesh, bands at 4 k-points): 11 s on 4 vCPUs (AMD EPYC).", "Our DFT code, r²SCAN DFPT Γ-point phonons, permittivity and Born charges with their ground state (12 atoms, 3×3×3 k-mesh, further k-points of its own for the field's response): 36 s on 16 vCPUs (AMD EPYC).", "pydefect, finite-size charge corrections, 64 runs: 1 to 3 s each on 4 vCPUs, summing to 2.2 min.", "Its runs, timed or not, include those on the perfect crystal, and any on an element, but not those behind its hull of competing phases."]}}